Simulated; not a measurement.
{"material": "amorphous Al₀.₉Be₀.₁O₀.₈₈N₀.₃₈ on GaN", "family": "amorphous insulators on GaN and silicon carbide", "design": {"channel": "GaN", "host": "Al", "guest": "Be", "share": 0.1, "nitrogen": 0.3}, "what": "one periodic stack of amorphous Al₀.₉Be₀.₁O₀.₈₈N₀.₃₈ and GaN(0001), with two interfaces", "formula": "Al56Be6Ga120H18N146O60", "method": "Quenched from the melt with the learned potential PET-MAD, and partly relaxed in r²SCAN with the channel's inner planes held. The barriers use this stack's line-up, HSE06 edges for the channel, and dielectric-dependent PBE0 edges for the vibrating glass. The channel is two mirrored halves, whose backs are capped with hydrogen and face each other across a gap.", "check_against_measurements": {"summary": "Barriers for holes were compared with 18 photoemission values from three groups, mostly of simple oxides on GaN. A change of insulator within one group's values was 0.63 eV off, against 1.03 eV for predicting no change, but among the metal oxides alone it was hardly better than predicting no change. Barriers for electrons failed the same check (1.6 eV off, no better than no change), and oxynitrides, the interface's own dipole and the other properties are unchecked.", "properties": {"barrier for holes": {"bar": "missed, with an error in a change of 0.63 eV, where 0.5 was allowed and predicting no change gives 1.03", "least_change_taken_as_resolved": "0.65 eV"}}, "failed": {"barrier for electrons": "an error in a change of 1.63 eV, against a bar of 0.50 and 1.60 for predicting no change"}}, "known_limit": "Against 12 measured cases on GaN and SiC, ten of this method's conduction edges were within about 0.8 eV, as often high as low. MgO's was about 3 eV too low, and that of an oxide of Al and Ti 1.5 eV too high. So a change in the barrier for electrons between insulators was no better than predicting none.", "caveats": ["By our own rule, a cell is partly crystallised if its cations' strongest Bragg peak is over half a perfect crystal's. Glassy ones have 0.15 to 0.4 of it, and some lie between.", "The hybrid's gaps of these glasses can miss those of real films by about 2 eV either way. Silica's is 9.9 eV against a measured 8.9 (Afanas'ev and Stesmans, 2000), and MgO's barriers on GaN are 2.3 eV for holes and 0.1 for electrons, against a measured 1.2 and 2.8 (Supardan and colleagues, 2019)."], "against_photoemission": "This very pair wasn't compared. In the check's Al₂O₃ on GaN, the insulator's conduction edge over the channel's valence edge is 0.13 eV above the median of 3 series of measurements (whose values span 0.8 eV), and the barrier for holes is within 0.1 eV of the median of 2 series of measurements (whose values span 0.8 eV). Nitrogen moves the valence edge, and this design may miss by another amount.", "quench_ps": 13.8, "partly_crystallised": false, "strongest_bragg_peak_of_the_cations": 0.151, "barriers_ev": {"electrons": 2.808, "holes": -0.275}, "r2scan_gap_at_one_k_point_ev": 0.069, "largest_force_left_ev_angstrom": 0.094, "structure_from_learned_potential": {"lattice_angstrom": [[9.567, 5.524, 0.0], [-9.567, 5.524, 0.0], [0.0, 0.0, 47.777]], "sites_fractional": [["Ga", 0.9979, 0.5015, 0.5882], ["Ga", 0.1615, 0.8315, 0.5854], ["Ga", 0.9965, 0.9997, 0.5811], ["Ga", 0.165, 0.3392, 0.5891], ["Ga", 0.3292, 0.6687, 0.5831], ["Ga", 0.3317, 0.168, 0.5855], ["Ga", 0.5004, 0.499, 0.5853], ["Ga", 0.6607, 0.8271, 0.5895], ["Ga", 0.4954, 0.0007, 0.5856], ["Ga", 0.666, 0.3305, 0.5921], ["Ga", 0.8257, 0.6615, 0.5884], ["Ga", 0.8365, 0.1674, 0.5901], ["N", 0.16, 0.666, 0.5719], ["N", 0.3268, 0.9993, 0.5727], ["N", 0.1633, 0.1691, 0.5743], ["N", 0.3311, 0.5004, 0.5729], ["N", 0.5005, 0.8366, 0.5734], ["N", 0.502, 0.3299, 0.5734], ["N", 0.6667, 0.6679, 0.5729], ["N", 0.8284, 0.9984, 0.5749], ["N", 0.6686, 0.1665, 0.5762], ["N", 0.8279, 0.4954, 0.5749], ["N", 0.9941, 0.8312, 0.574], ["N", 0.9972, 0.3336, 0.575], ["Ga", 0.1649, 0.6657, 0.5319], ["Ga", 0.3326, 0.9999, 0.5321], ["Ga", 0.1678, 0.1689, 0.5323], ["Ga", 0.3331, 0.4994, 0.5325], ["Ga", 0.501, 0.8341, 0.5326], ["Ga", 0.502, 0.3335, 0.533], ["Ga", 0.6671, 0.6672, 0.5328], ["Ga", 0.8304, 0.9998, 0.5328], ["Ga", 0.6679, 0.1683, 0.534], ["Ga", 0.8319, 0.4985, 0.5339], ["Ga", 0.9987, 0.8312, 0.5322], ["Ga", 0.9997, 0.3336, 0.5337], ["N", 0.0, 0.5, 0.5195], ["N", 0.1667, 0.8333, 0.5195], ["N", 0.0, 0.0, 0.5195], ["N", 0.1667, 0.3333, 0.5195], ["N", 0.3333, 0.6667, 0.5195], ["N", 0.3333, 0.1667, 0.5195], ["N", 0.5, 0.5, 0.5195], ["N", 0.6667, 0.8333, 0.5195], ["N", 0.5, 0.0, 0.5195], ["N", 0.6667, 0.3333, 0.5195], ["N", 0.8333, 0.6667, 0.5195], ["N", 0.8333, 0.1667, 0.5195], ["Ga", 0.0, 0.5, 0.4785], ["Ga", 0.1667, 0.8333, 0.4785], ["Ga", 0.0, 0.0, 0.4785], ["Ga", 0.1667, 0.3333, 0.4785], ["Ga", 0.3333, 0.6667, 0.4785], ["Ga", 0.3333, 0.1667, 0.4785], ["Ga", 0.5, 0.5, 0.4785], ["Ga", 0.6667, 0.8333, 0.4785], ["Ga", 0.5, 0.0, 0.4785], ["Ga", 0.6667, 0.3333, 0.4785], ["Ga", 0.8333, 0.6667, 0.4785], ["Ga", 0.8333, 0.1667, 0.4785], ["N", 0.1667, 0.6667, 0.4651], ["N", 0.3333, 1.0, 0.4651], ["N", 0.1667, 0.1667, 0.4651], ["N", 0.3333, 0.5, 0.4651], ["N", 0.5, 0.8333, 0.4651], ["N", 0.5, 0.3333, 0.4651], ["N", 0.6667, 0.6667, 0.4651], ["N", 0.8333, 1.0, 0.4651], ["N", 0.6667, 0.1667, 0.4651], ["N", 0.8333, 0.5, 0.4651], ["N", 0.0, 0.8333, 0.4651], ["N", 1.0, 0.3333, 0.4651], ["Ga", 0.1667, 0.6667, 0.4242], ["Ga", 0.3333, 1.0, 0.4242], ["Ga", 0.1667, 0.1667, 0.4242], ["Ga", 0.3333, 0.5, 0.4242], ["Ga", 0.5, 0.8333, 0.4242], ["Ga", 0.5, 0.3333, 0.4242], ["Ga", 0.6667, 0.6667, 0.4242], ["Ga", 0.8333, 1.0, 0.4242], ["Ga", 0.6667, 0.1667, 0.4242], ["Ga", 0.8333, 0.5, 0.4242], ["Ga", 0.0, 0.8333, 0.4242], ["Ga", 1.0, 0.3333, 0.4242], ["N", 0.0, 0.5, 0.4108], ["N", 0.1667, 0.8333, 0.4108], ["N", 0.0, 0.0, 0.4108], ["N", 0.1667, 0.3333, 0.4108], ["N", 0.3333, 0.6667, 0.4108], ["N", 0.3333, 0.1667, 0.4108], ["N", 0.5, 0.5, 0.4108], ["N", 0.6667, 0.8333, 0.4108], ["N", 0.5, 0.0, 0.4108], ["N", 0.6667, 0.3333, 0.4108], ["N", 0.8333, 0.6667, 0.4108], ["N", 0.8333, 0.1667, 0.4108], ["Ga", 0.0, 0.5, 0.3698], ["Ga", 0.1667, 0.8333, 0.3698], ["Ga", 0.0, 0.0, 0.3698], ["Ga", 0.1667, 0.3333, 0.3698], ["Ga", 0.3333, 0.6667, 0.3698], ["Ga", 0.3333, 0.1667, 0.3698], ["Ga", 0.5, 0.5, 0.3698], ["Ga", 0.6667, 0.8333, 0.3698], ["Ga", 0.5, 0.0, 0.3698], ["Ga", 0.6667, 0.3333, 0.3698], ["Ga", 0.8333, 0.6667, 0.3698], ["Ga", 0.8333, 0.1667, 0.3698], ["N", 0.1667, 0.6667, 0.3564], ["N", 0.3333, 1.0, 0.3564], ["N", 0.1667, 0.1667, 0.3564], ["N", 0.3333, 0.5, 0.3564], ["N", 0.5, 0.8333, 0.3564], ["N", 0.5, 0.3333, 0.3564], ["N", 0.6667, 0.6667, 0.3564], ["N", 0.8333, 1.0, 0.3564], ["N", 0.6667, 0.1667, 0.3564], ["N", 0.8333, 0.5, 0.3564], ["N", 0.0, 0.8333, 0.3564], ["N", 1.0, 0.3333, 0.3564], ["H", 0.3333, 1.0, 0.3351], ["H", 0.1667, 0.1667, 0.3351], ["H", 0.3333, 0.5, 0.3351], ["H", 0.5, 0.8333, 0.3351], ["H", 0.6667, 0.6667, 0.3351], ["H", 0.6667, 0.1667, 0.3351], ["H", 0.8333, 0.5, 0.3351], ["H", 0.0, 0.8333, 0.3351], ["H", 1.0, 0.3333, 0.3351], ["Ga", 0.0027, 0.5022, 0.0068], ["Ga", 0.1682, 0.8391, 0.0031], ["Ga", 0.0091, 0.0038, 0.0022], ["Ga", 0.1768, 0.3359, 0.999], ["Ga", 0.3392, 0.6709, 0.0011], ["Ga", 0.3402, 0.1693, 0.9967], ["Ga", 0.5092, 0.509, 0.0023], ["Ga", 0.6714, 0.8354, 0.0038], ["Ga", 0.503, 0.0017, 0.0031], ["Ga", 0.6702, 0.3283, 0.9964], ["Ga", 0.8439, 0.6748, 0.9968], ["Ga", 0.8362, 0.1644, 0.0021], ["N", 0.1709, 0.6687, 0.0137], ["N", 0.3363, 0.0059, 0.0144], ["N", 0.1786, 0.1742, 0.0136], ["N", 0.3372, 0.5042, 0.0138], ["N", 0.5031, 0.8345, 0.0151], ["N", 0.5082, 0.3368, 0.0112], ["N", 0.6779, 0.6704, 0.0139], ["N", 0.8382, 0.0018, 0.0153], ["N", 0.6717, 0.1689, 0.014], ["N", 0.8329, 0.4988, 0.0114], ["N", 0.002, 0.8333, 0.0152], ["N", 0.0069, 0.3352, 0.0121], ["Ga", 0.1689, 0.6685, 0.0556], ["Ga", 0.3336, 0.0021, 0.0549], ["Ga", 0.1692, 0.1678, 0.0542], ["Ga", 0.3335, 0.5002, 0.0547], ["Ga", 0.5004, 0.8335, 0.0555], ["Ga", 0.5005, 0.3323, 0.0533], ["Ga", 0.6689, 0.667, 0.0548], ["Ga", 0.8343, 0.0, 0.0555], ["Ga", 0.6673, 0.1677, 0.0547], ["Ga", 0.8304, 0.4998, 0.0541], ["Ga", 0.9991, 0.8327, 0.0551], ["Ga", 0.0015, 0.332, 0.055], ["N", 0.0, 0.5, 0.0678], ["N", 0.1667, 0.8333, 0.0678], ["N", 0.0, 0.0, 0.0678], ["N", 0.1667, 0.3333, 0.0678], ["N", 0.3333, 0.6667, 0.0678], ["N", 0.3333, 0.1667, 0.0678], ["N", 0.5, 0.5, 0.0678], ["N", 0.6667, 0.8333, 0.0678], ["N", 0.5, 0.0, 0.0678], ["N", 0.6667, 0.3333, 0.0678], ["N", 0.8333, 0.6667, 0.0678], ["N", 0.8333, 0.1667, 0.0678], ["Ga", 0.0, 0.5, 0.1087], ["Ga", 0.1667, 0.8333, 0.1087], ["Ga", 0.0, 0.0, 0.1087], ["Ga", 0.1667, 0.3333, 0.1087], ["Ga", 0.3333, 0.6667, 0.1087], ["Ga", 0.3333, 0.1667, 0.1087], ["Ga", 0.5, 0.5, 0.1087], ["Ga", 0.6667, 0.8333, 0.1087], ["Ga", 0.5, 0.0, 0.1087], ["Ga", 0.6667, 0.3333, 0.1087], ["Ga", 0.8333, 0.6667, 0.1087], ["Ga", 0.8333, 0.1667, 0.1087], ["N", 0.1667, 0.6667, 0.1221], ["N", 0.3333, 1.0, 0.1221], ["N", 0.1667, 0.1667, 0.1221], ["N", 0.3333, 0.5, 0.1221], ["N", 0.5, 0.8333, 0.1221], ["N", 0.5, 0.3333, 0.1221], ["N", 0.6667, 0.6667, 0.1221], ["N", 0.8333, 1.0, 0.1221], ["N", 0.6667, 0.1667, 0.1221], ["N", 0.8333, 0.5, 0.1221], ["N", 0.0, 0.8333, 0.1221], ["N", 1.0, 0.3333, 0.1221], ["Ga", 0.1667, 0.6667, 0.1631], ["Ga", 0.3333, 1.0, 0.1631], ["Ga", 0.1667, 0.1667, 0.1631], ["Ga", 0.3333, 0.5, 0.1631], ["Ga", 0.5, 0.8333, 0.1631], ["Ga", 0.5, 0.3333, 0.1631], ["Ga", 0.6667, 0.6667, 0.1631], ["Ga", 0.8333, 1.0, 0.1631], ["Ga", 0.6667, 0.1667, 0.1631], ["Ga", 0.8333, 0.5, 0.1631], ["Ga", 0.0, 0.8333, 0.1631], ["Ga", 1.0, 0.3333, 0.1631], ["N", 0.0, 0.5, 0.1765], ["N", 0.1667, 0.8333, 0.1765], ["N", 0.0, 0.0, 0.1765], ["N", 0.1667, 0.3333, 0.1765], ["N", 0.3333, 0.6667, 0.1765], ["N", 0.3333, 0.1667, 0.1765], ["N", 0.5, 0.5, 0.1765], ["N", 0.6667, 0.8333, 0.1765], ["N", 0.5, 0.0, 0.1765], ["N", 0.6667, 0.3333, 0.1765], ["N", 0.8333, 0.6667, 0.1765], ["N", 0.8333, 0.1667, 0.1765], ["Ga", 0.0, 0.5, 0.2174], ["Ga", 0.1667, 0.8333, 0.2174], ["Ga", 0.0, 0.0, 0.2174], ["Ga", 0.1667, 0.3333, 0.2174], ["Ga", 0.3333, 0.6667, 0.2174], ["Ga", 0.3333, 0.1667, 0.2174], ["Ga", 0.5, 0.5, 0.2174], ["Ga", 0.6667, 0.8333, 0.2174], ["Ga", 0.5, 0.0, 0.2174], ["Ga", 0.6667, 0.3333, 0.2174], ["Ga", 0.8333, 0.6667, 0.2174], ["Ga", 0.8333, 0.1667, 0.2174], ["N", 0.1667, 0.6667, 0.2308], ["N", 0.3333, 1.0, 0.2308], ["N", 0.1667, 0.1667, 0.2308], ["N", 0.3333, 0.5, 0.2308], ["N", 0.5, 0.8333, 0.2308], ["N", 0.5, 0.3333, 0.2308], ["N", 0.6667, 0.6667, 0.2308], ["N", 0.8333, 1.0, 0.2308], ["N", 0.6667, 0.1667, 0.2308], ["N", 0.8333, 0.5, 0.2308], ["N", 0.0, 0.8333, 0.2308], ["N", 1.0, 0.3333, 0.2308], ["H", 0.3333, 1.0, 0.2522], ["H", 0.1667, 0.1667, 0.2522], ["H", 0.3333, 0.5, 0.2522], ["H", 0.5, 0.8333, 0.2522], ["H", 0.6667, 0.6667, 0.2522], ["H", 0.6667, 0.1667, 0.2522], ["H", 0.8333, 0.5, 0.2522], ["H", 0.0, 0.8333, 0.2522], ["H", 1.0, 0.3333, 0.2522], ["O", 0.0907, 0.3277, 0.7288], ["N", 0.4317, 0.3363, 0.7749], ["N", 0.7067, 0.1656, 0.7893], ["N", 0.6417, 0.3137, 0.6342], ["Al", 0.4407, 0.4309, 0.7406], ["Al", 0.0069, 0.2994, 0.6527], ["N", 0.6481, 0.1072, 0.9166], ["N", 0.321, 0.2403, 0.7277], ["O", 0.773, 0.3913, 0.759], ["N", 0.503, 0.4965, 0.6242], ["O", 0.901, 0.105, 0.8169], ["Al", 0.7904, 0.3624, 0.7957], ["N", 0.3489, 0.801, 0.8725], ["Al", 0.3441, 0.1852, 0.6925], ["O", 0.1308, 0.0613, 0.8179], ["O", 0.0174, 0.6708, 0.6767], ["Al", 0.9903, 0.0194, 0.9014], ["O", 0.3823, 0.348, 0.6736], ["N", 0.8712, 0.3354, 0.6797], ["Al", 0.1384, 0.1945, 0.7383], ["Al", 0.1525, 0.4884, 0.8002], ["O", 0.0878, 0.5768, 0.7185], ["O", 0.1728, 0.8312, 0.9645], ["O", 0.4763, 0.0455, 0.8327], ["O", 0.2464, 0.4058, 0.8151], ["N", 0.2343, 0.582, 0.7684], ["Al", 0.4362, 0.1741, 0.8496], ["O", 0.2195, 0.523, 0.9124], ["Al", 0.683, 0.2009, 0.7518], ["Al", 0.9245, 0.246, 0.7082], ["Al", 0.5671, 0.4388, 0.8013], ["Al", 0.0139, 0.5125, 0.6851], ["Be", 0.4125, 0.2131, 0.7519], ["Al", 0.762, 0.9885, 0.6495], ["Al", 0.9889, 0.0374, 0.7951], ["Al", 0.2572, 0.9091, 0.8864], ["Be", 0.2992, 0.7234, 0.7863], ["Al", 0.2095, 0.5211, 0.7331], ["Al", 0.4557, 0.5263, 0.6854], ["Al", 0.8401, 0.9846, 0.9534], ["Al", 0.6909, 0.2298, 0.6678], ["Al", 0.3244, 0.8416, 0.9496], ["Al", 0.4911, 0.9661, 0.6869], ["N", 0.8721, 0.2461, 0.8672], ["O", 0.8743, 0.5195, 0.858], ["N", 0.3508, 0.1866, 0.9552], ["O", 0.1219, 0.1825, 0.7753], ["O", 0.3488, 0.9494, 0.9205], ["O", 0.5679, 0.5913, 0.8161], ["Al", 0.8642, 0.8673, 0.7416], ["N", 0.6547, 0.8118, 0.6288], ["O", 0.3127, 0.691, 0.6212], ["O", 0.3363, 0.1868, 0.625], ["Al", 0.5161, 0.6969, 0.9483], ["Al", 0.3143, 0.8378, 0.6372], ["Be", 0.5288, 0.7521, 0.7236], ["Al", 0.6905, 0.4383, 0.8555], ["Al", 0.7732, 0.759, 0.649], ["Al", 0.4092, 0.4815, 0.8347], ["O", 0.4468, 0.0018, 0.6236], ["O", 0.6641, 0.9885, 0.8692], ["O", 0.4061, 0.5622, 0.8664], ["Al", 0.0627, 0.5293, 0.9047], ["Al", 0.0699, 0.7343, 0.7156], ["Al", 0.7715, 0.5463, 0.7499], ["N", 0.1809, 0.3594, 0.6287], ["Al", 0.6483, 0.9317, 0.9053], ["O", 0.5623, 0.8755, 0.8188], ["N", 0.8279, 0.6489, 0.6285], ["O", 0.1833, 0.0631, 0.6792], ["Be", 0.86, 0.2047, 0.803], ["Al", 0.3859, 0.9295, 0.743], ["Al", 0.2487, 0.5433, 0.6433], ["Al", 0.7897, 0.2365, 0.9396], ["N", 0.4066, 0.5659, 0.7212], ["N", 0.8798, 0.765, 0.8328], ["N", 0.6512, 0.6011, 0.673], ["O", 0.365, 0.7087, 0.9616], ["O", 0.6889, 0.7844, 0.7239], ["N", 0.4901, 0.1437, 0.6798], ["Al", 0.5457, 0.0028, 0.8004], ["O", 0.7767, 0.1652, 0.7283], ["Al", 0.696, 0.1757, 0.8799], ["Al", 0.3363, 0.341, 0.6377], ["O", 0.4115, 0.6102, 0.66], ["Al", 0.2698, 0.2547, 0.8026], ["Al", 0.3565, 0.6545, 0.8897], ["N", 0.0055, 0.007, 0.9642], ["Al", 0.3858, 0.3718, 0.9472], ["O", 0.9967, 0.0294, 0.7244], ["N", 0.4175, 0.3138, 0.8314], ["O", 0.6197, 0.4979, 0.7285], ["Al", 0.0446, 0.9227, 0.8428], ["Al", 0.5265, 0.5595, 0.8918], ["Al", 0.0197, 0.0387, 0.6853], ["O", 0.6069, 0.2624, 0.869], ["O", 0.3134, 0.0762, 0.8746], ["O", 0.4173, 0.4259, 0.9139], ["O", 0.2156, 0.3563, 0.9598], ["O", 0.1035, 0.5391, 0.8677], ["O", 0.8343, 0.1405, 0.9633], ["N", 0.8552, 0.8799, 0.779], ["O", 0.7261, 0.5801, 0.7821], ["O", 0.0119, 0.5223, 0.6267], ["O", 0.1509, 0.8158, 0.625], ["Al", 0.9974, 0.6669, 0.6397], ["Al", 0.4979, 0.1128, 0.9385], ["O", 0.1339, 0.4732, 0.6707], ["O", 0.9983, 0.1886, 0.681], ["Al", 0.7592, 0.7274, 0.8036], ["O", 0.9664, 0.3658, 0.9268], ["O", 0.8766, 0.6819, 0.9597], ["O", 0.0773, 0.9337, 0.9177], ["N", 0.8911, 0.7072, 0.7279], ["Al", 0.4974, 0.9056, 0.8487], ["N", 0.8694, 0.9221, 0.6656], ["Be", 0.5253, 0.6508, 0.6371], ["Be", 0.9351, 0.6842, 0.8522], ["O", 0.8222, 0.9715, 0.9162], ["O", 0.6509, 0.5431, 0.8751], ["N", 0.9578, 0.3838, 0.8101], ["O", 0.4723, 0.989, 0.9654], ["O", 0.1075, 0.1847, 0.9173], ["O", 0.3432, 0.8344, 0.6715], ["O", 0.4999, 0.5385, 0.9639], ["O", 0.0775, 0.6779, 0.9191], ["Al", 0.0269, 0.7752, 0.94], ["O", 0.8647, 0.1569, 0.6292], ["O", 0.6878, 0.3971, 0.8187], ["O", 0.4923, 0.1241, 0.7476], ["O", 0.2201, 0.8704, 0.7299], ["O", 0.9665, 0.0151, 0.8658], ["O", 0.6692, 0.2778, 0.958], ["Al", 0.1894, 0.7087, 0.8497], ["Al", 0.7239, 0.6563, 0.7078], ["Al", 0.9502, 0.4117, 0.8487], ["Al", 0.4638, 0.1547, 0.6409], ["Al", 0.8647, 0.0901, 0.8526], ["O", 0.2222, 0.6646, 0.8169], ["O", 0.6724, 0.8396, 0.9643], ["O", 0.3997, 0.8852, 0.7781], ["N", 0.1032, 0.8075, 0.861], ["Al", 0.1289, 0.3506, 0.9276], ["N", 0.5298, 0.7341, 0.9107], ["Al", 0.1608, 0.0871, 0.9422], ["O", 0.6581, 0.0457, 0.6683], ["O", 0.4899, 0.8812, 0.7204], ["Al", 0.6531, 0.4903, 0.642]]}, "structure_after_r2scan": {"lattice_angstrom": [[9.567, 5.524, 0.0], [-9.567, 5.524, 0.0], [0.0, 0.0, 47.777]], "sites_fractional": [["Ga", 0.9961, 0.5004, 0.5878], ["Ga", 0.1604, 0.8303, 0.5855], ["Ga", 0.9962, 0.9992, 0.5814], ["Ga", 0.1643, 0.3387, 0.5891], ["Ga", 0.3283, 0.6676, 0.5833], ["Ga", 0.331, 0.1669, 0.5854], ["Ga", 0.4994, 0.4978, 0.5854], ["Ga", 0.6599, 0.8254, 0.5897], ["Ga", 0.4944, 0.9993, 0.5858], ["Ga", 0.6645, 0.3291, 0.5921], ["Ga", 0.8242, 0.66, 0.5883], ["Ga", 0.8358, 0.1661, 0.5901], ["N", 0.1596, 0.6654, 0.5718], ["N", 0.3259, 0.9981, 0.5726], ["N", 0.163, 0.1687, 0.5741], ["N", 0.3305, 0.5002, 0.5728], ["N", 0.4994, 0.8355, 0.5735], ["N", 0.5012, 0.3287, 0.5732], ["N", 0.6655, 0.6668, 0.5728], ["N", 0.8279, 0.9974, 0.5747], ["N", 0.6675, 0.1652, 0.5761], ["N", 0.8263, 0.4942, 0.5745], ["N", 0.9934, 0.8304, 0.5739], ["N", 0.9964, 0.3325, 0.5747], ["Ga", 0.165, 0.6657, 0.532], ["Ga", 0.3325, 0.9998, 0.5323], ["Ga", 0.1677, 0.1689, 0.5325], ["Ga", 0.3331, 0.4996, 0.5326], ["Ga", 0.5009, 0.834, 0.5329], ["Ga", 0.5021, 0.3334, 0.5331], ["Ga", 0.667, 0.6671, 0.5329], ["Ga", 0.8303, 0.9997, 0.5331], ["Ga", 0.6677, 0.1683, 0.5342], ["Ga", 0.8316, 0.4983, 0.5339], ["Ga", 0.9986, 0.8311, 0.5324], ["Ga", 0.9996, 0.3335, 0.5338], ["N", 0.0, 0.5, 0.5195], ["N", 0.1667, 0.8333, 0.5195], ["N", 0.0, 0.0, 0.5195], ["N", 0.1667, 0.3333, 0.5195], ["N", 0.3333, 0.6667, 0.5195], ["N", 0.3333, 0.1667, 0.5195], ["N", 0.5, 0.5, 0.5195], ["N", 0.6667, 0.8333, 0.5195], ["N", 0.5, 0.0, 0.5195], ["N", 0.6667, 0.3333, 0.5195], ["N", 0.8333, 0.6667, 0.5195], ["N", 0.8333, 0.1667, 0.5195], ["Ga", 0.0, 0.5, 0.4785], ["Ga", 0.1667, 0.8333, 0.4785], ["Ga", 0.0, 0.0, 0.4785], ["Ga", 0.1667, 0.3333, 0.4785], ["Ga", 0.3333, 0.6667, 0.4785], ["Ga", 0.3333, 0.1667, 0.4785], ["Ga", 0.5, 0.5, 0.4785], ["Ga", 0.6667, 0.8333, 0.4785], ["Ga", 0.5, 0.0, 0.4785], ["Ga", 0.6667, 0.3333, 0.4785], ["Ga", 0.8333, 0.6667, 0.4785], ["Ga", 0.8333, 0.1667, 0.4785], ["N", 0.1667, 0.6667, 0.4651], ["N", 0.3333, 1.0, 0.4651], ["N", 0.1667, 0.1667, 0.4651], ["N", 0.3333, 0.5, 0.4651], ["N", 0.5, 0.8333, 0.4651], ["N", 0.5, 0.3333, 0.4651], ["N", 0.6667, 0.6667, 0.4651], ["N", 0.8333, 1.0, 0.4651], ["N", 0.6667, 0.1667, 0.4651], ["N", 0.8333, 0.5, 0.4651], ["N", 0.0, 0.8333, 0.4651], ["N", 1.0, 0.3333, 0.4651], ["Ga", 0.1667, 0.6667, 0.4242], ["Ga", 0.3333, 1.0, 0.4242], ["Ga", 0.1667, 0.1667, 0.4242], ["Ga", 0.3333, 0.5, 0.4242], ["Ga", 0.5, 0.8333, 0.4242], ["Ga", 0.5, 0.3333, 0.4242], ["Ga", 0.6667, 0.6667, 0.4242], ["Ga", 0.8333, 1.0, 0.4242], ["Ga", 0.6667, 0.1667, 0.4242], ["Ga", 0.8333, 0.5, 0.4242], ["Ga", 0.0, 0.8333, 0.4242], ["Ga", 1.0, 0.3333, 0.4242], ["N", 0.0, 0.5, 0.4108], ["N", 0.1667, 0.8333, 0.4108], ["N", 0.0, 0.0, 0.4108], ["N", 0.1667, 0.3333, 0.4108], ["N", 0.3333, 0.6667, 0.4108], ["N", 0.3333, 0.1667, 0.4108], ["N", 0.5, 0.5, 0.4108], ["N", 0.6667, 0.8333, 0.4108], ["N", 0.5, 0.0, 0.4108], ["N", 0.6667, 0.3333, 0.4108], ["N", 0.8333, 0.6667, 0.4108], ["N", 0.8333, 0.1667, 0.4108], ["Ga", 0.0, 0.5, 0.3698], ["Ga", 0.1667, 0.8333, 0.3698], ["Ga", 0.0, 0.0, 0.3698], ["Ga", 0.1667, 0.3333, 0.3698], ["Ga", 0.3333, 0.6667, 0.3698], ["Ga", 0.3333, 0.1667, 0.3698], ["Ga", 0.5, 0.5, 0.3698], ["Ga", 0.6667, 0.8333, 0.3698], ["Ga", 0.5, 0.0, 0.3698], ["Ga", 0.6667, 0.3333, 0.3698], ["Ga", 0.8333, 0.6667, 0.3698], ["Ga", 0.8333, 0.1667, 0.3698], ["N", 0.1667, 0.6667, 0.3564], ["N", 0.3333, 1.0, 0.3564], ["N", 0.1667, 0.1667, 0.3564], ["N", 0.3333, 0.5, 0.3564], ["N", 0.5, 0.8333, 0.3564], ["N", 0.5, 0.3333, 0.3564], ["N", 0.6667, 0.6667, 0.3564], ["N", 0.8333, 1.0, 0.3564], ["N", 0.6667, 0.1667, 0.3564], ["N", 0.8333, 0.5, 0.3564], ["N", 0.0, 0.8333, 0.3564], ["N", 1.0, 0.3333, 0.3564], ["H", 0.3333, 1.0, 0.3351], ["H", 0.1667, 0.1667, 0.3351], ["H", 0.3333, 0.5, 0.3351], ["H", 0.5, 0.8333, 0.3351], ["H", 0.6667, 0.6667, 0.3351], ["H", 0.6667, 0.1667, 0.3351], ["H", 0.8333, 0.5, 0.3351], ["H", 0.0, 0.8333, 0.3351], ["H", 1.0, 0.3333, 0.3351], ["Ga", 0.0021, 0.5016, 0.0043], ["Ga", 0.1662, 0.8371, 0.0024], ["Ga", 0.0074, 0.0037, 0.0019], ["Ga", 0.1752, 0.3345, 0.9984], ["Ga", 0.3377, 0.6694, 0.0007], ["Ga", 0.3384, 0.1674, 0.9961], ["Ga", 0.5078, 0.5075, 0.0018], ["Ga", 0.6696, 0.8341, 0.0034], ["Ga", 0.5016, 0.0007, 0.0024], ["Ga", 0.6693, 0.3277, 0.9959], ["Ga", 0.842, 0.6737, 0.9968], ["Ga", 0.8339, 0.1629, 0.0017], ["N", 0.1701, 0.6677, 0.0136], ["N", 0.3347, 0.0041, 0.014], ["N", 0.1781, 0.1737, 0.0136], ["N", 0.3359, 0.5029, 0.0136], ["N", 0.5019, 0.8338, 0.0148], ["N", 0.5067, 0.3354, 0.011], ["N", 0.6758, 0.6693, 0.0139], ["N", 0.8359, 0.0005, 0.0153], ["N", 0.6698, 0.1678, 0.0138], ["N", 0.8324, 0.4981, 0.0113], ["N", 0.0012, 0.833, 0.015], ["N", 0.0055, 0.3339, 0.0118], ["Ga", 0.1682, 0.6679, 0.0551], ["Ga", 0.3332, 0.0019, 0.0545], ["Ga", 0.1693, 0.168, 0.054], ["Ga", 0.3331, 0.5, 0.0544], ["Ga", 0.5002, 0.8336, 0.0552], ["Ga", 0.5005, 0.3322, 0.053], ["Ga", 0.6687, 0.6668, 0.0545], ["Ga", 0.834, 1.0, 0.0553], ["Ga", 0.6669, 0.1675, 0.0544], ["Ga", 0.8308, 0.4997, 0.0536], ["Ga", 0.9991, 0.8327, 0.0548], ["Ga", 0.0014, 0.3324, 0.0545], ["N", 0.0, 0.5, 0.0678], ["N", 0.1667, 0.8333, 0.0678], ["N", 0.0, 0.0, 0.0678], ["N", 0.1667, 0.3333, 0.0678], ["N", 0.3333, 0.6667, 0.0678], ["N", 0.3333, 0.1667, 0.0678], ["N", 0.5, 0.5, 0.0678], ["N", 0.6667, 0.8333, 0.0678], ["N", 0.5, 0.0, 0.0678], ["N", 0.6667, 0.3333, 0.0678], ["N", 0.8333, 0.6667, 0.0678], ["N", 0.8333, 0.1667, 0.0678], ["Ga", 0.0, 0.5, 0.1087], ["Ga", 0.1667, 0.8333, 0.1087], ["Ga", 0.0, 0.0, 0.1087], ["Ga", 0.1667, 0.3333, 0.1087], ["Ga", 0.3333, 0.6667, 0.1087], ["Ga", 0.3333, 0.1667, 0.1087], ["Ga", 0.5, 0.5, 0.1087], ["Ga", 0.6667, 0.8333, 0.1087], ["Ga", 0.5, 0.0, 0.1087], ["Ga", 0.6667, 0.3333, 0.1087], ["Ga", 0.8333, 0.6667, 0.1087], ["Ga", 0.8333, 0.1667, 0.1087], ["N", 0.1667, 0.6667, 0.1221], ["N", 0.3333, 1.0, 0.1221], ["N", 0.1667, 0.1667, 0.1221], ["N", 0.3333, 0.5, 0.1221], ["N", 0.5, 0.8333, 0.1221], ["N", 0.5, 0.3333, 0.1221], ["N", 0.6667, 0.6667, 0.1221], ["N", 0.8333, 1.0, 0.1221], ["N", 0.6667, 0.1667, 0.1221], ["N", 0.8333, 0.5, 0.1221], ["N", 0.0, 0.8333, 0.1221], ["N", 1.0, 0.3333, 0.1221], ["Ga", 0.1667, 0.6667, 0.1631], ["Ga", 0.3333, 1.0, 0.1631], ["Ga", 0.1667, 0.1667, 0.1631], ["Ga", 0.3333, 0.5, 0.1631], ["Ga", 0.5, 0.8333, 0.1631], ["Ga", 0.5, 0.3333, 0.1631], ["Ga", 0.6667, 0.6667, 0.1631], ["Ga", 0.8333, 1.0, 0.1631], ["Ga", 0.6667, 0.1667, 0.1631], ["Ga", 0.8333, 0.5, 0.1631], ["Ga", 0.0, 0.8333, 0.1631], ["Ga", 1.0, 0.3333, 0.1631], ["N", 0.0, 0.5, 0.1765], ["N", 0.1667, 0.8333, 0.1765], ["N", 0.0, 0.0, 0.1765], ["N", 0.1667, 0.3333, 0.1765], ["N", 0.3333, 0.6667, 0.1765], ["N", 0.3333, 0.1667, 0.1765], ["N", 0.5, 0.5, 0.1765], ["N", 0.6667, 0.8333, 0.1765], ["N", 0.5, 0.0, 0.1765], ["N", 0.6667, 0.3333, 0.1765], ["N", 0.8333, 0.6667, 0.1765], ["N", 0.8333, 0.1667, 0.1765], ["Ga", 0.0, 0.5, 0.2174], ["Ga", 0.1667, 0.8333, 0.2174], ["Ga", 0.0, 0.0, 0.2174], ["Ga", 0.1667, 0.3333, 0.2174], ["Ga", 0.3333, 0.6667, 0.2174], ["Ga", 0.3333, 0.1667, 0.2174], ["Ga", 0.5, 0.5, 0.2174], ["Ga", 0.6667, 0.8333, 0.2174], ["Ga", 0.5, 0.0, 0.2174], ["Ga", 0.6667, 0.3333, 0.2174], ["Ga", 0.8333, 0.6667, 0.2174], ["Ga", 0.8333, 0.1667, 0.2174], ["N", 0.1667, 0.6667, 0.2308], ["N", 0.3333, 1.0, 0.2308], ["N", 0.1667, 0.1667, 0.2308], ["N", 0.3333, 0.5, 0.2308], ["N", 0.5, 0.8333, 0.2308], ["N", 0.5, 0.3333, 0.2308], ["N", 0.6667, 0.6667, 0.2308], ["N", 0.8333, 1.0, 0.2308], ["N", 0.6667, 0.1667, 0.2308], ["N", 0.8333, 0.5, 0.2308], ["N", 0.0, 0.8333, 0.2308], ["N", 1.0, 0.3333, 0.2308], ["H", 0.3333, 1.0, 0.2522], ["H", 0.1667, 0.1667, 0.2522], ["H", 0.3333, 0.5, 0.2522], ["H", 0.5, 0.8333, 0.2522], ["H", 0.6667, 0.6667, 0.2522], ["H", 0.6667, 0.1667, 0.2522], ["H", 0.8333, 0.5, 0.2522], ["H", 0.0, 0.8333, 0.2522], ["H", 1.0, 0.3333, 0.2522], ["O", 0.0876, 0.3246, 0.7283], ["N", 0.4291, 0.3334, 0.7746], ["N", 0.7039, 0.1628, 0.7888], ["N", 0.6389, 0.3102, 0.6337], ["Al", 0.4372, 0.4271, 0.7407], ["Al", 0.0033, 0.2984, 0.6529], ["N", 0.6418, 0.1042, 0.9157], ["N", 0.3174, 0.2366, 0.7274], ["O", 0.7688, 0.3876, 0.7582], ["N", 0.5007, 0.4934, 0.624], ["O", 0.8963, 0.1009, 0.8167], ["Al", 0.7868, 0.3593, 0.795], ["N", 0.3487, 0.7982, 0.8719], ["Al", 0.3416, 0.1811, 0.6925], ["O", 0.1281, 0.0594, 0.8177], ["O", 0.0128, 0.6666, 0.6764], ["Al", 0.985, 0.0147, 0.901], ["O", 0.3834, 0.3454, 0.6734], ["N", 0.8685, 0.3317, 0.6794], ["Al", 0.1358, 0.1919, 0.7382], ["Al", 0.1507, 0.486, 0.7996], ["O", 0.0853, 0.5748, 0.7183], ["O", 0.1665, 0.8231, 0.9639], ["O", 0.4759, 0.0445, 0.8327], ["O", 0.244, 0.4034, 0.8146], ["N", 0.2331, 0.5817, 0.768], ["Al", 0.4378, 0.1757, 0.8494], ["O", 0.2151, 0.5182, 0.9121], ["Al", 0.6792, 0.1966, 0.7514], ["Al", 0.921, 0.2414, 0.7082], ["Al", 0.5634, 0.4361, 0.801], ["Al", 0.0093, 0.5088, 0.6854], ["Be", 0.4087, 0.2096, 0.7518], ["Al", 0.7616, 0.9864, 0.6496], ["Al", 0.9859, 0.0356, 0.7948], ["Al", 0.2611, 0.9088, 0.8847], ["Be", 0.2959, 0.7213, 0.7862], ["Al", 0.2068, 0.518, 0.7332], ["Al", 0.4535, 0.5221, 0.686], ["Al", 0.8356, 0.9823, 0.953], ["Al", 0.6879, 0.2256, 0.6682], ["Al", 0.3197, 0.8362, 0.9491], ["Al", 0.4887, 0.9632, 0.687], ["N", 0.8716, 0.2455, 0.8667], ["O", 0.8758, 0.5198, 0.8571], ["N", 0.3475, 0.1825, 0.9546], ["O", 0.1194, 0.1798, 0.775], ["O", 0.3422, 0.9416, 0.92], ["O", 0.5653, 0.5888, 0.8162], ["Al", 0.8614, 0.8644, 0.7412], ["N", 0.6531, 0.809, 0.6289], ["O", 0.3096, 0.6883, 0.6213], ["O", 0.3354, 0.1857, 0.6245], ["Al", 0.5139, 0.6931, 0.9476], ["Al", 0.3111, 0.8355, 0.6374], ["Be", 0.5256, 0.7487, 0.7237], ["Al", 0.6921, 0.4407, 0.8549], ["Al", 0.7731, 0.7571, 0.649], ["Al", 0.4051, 0.4774, 0.8343], ["O", 0.4429, 0.9992, 0.6233], ["O", 0.6636, 0.9871, 0.8687], ["O", 0.4039, 0.5575, 0.8662], ["Al", 0.0566, 0.5214, 0.904], ["Al", 0.0658, 0.7311, 0.7158], ["Al", 0.7664, 0.5423, 0.7494], ["N", 0.1795, 0.358, 0.6286], ["Al", 0.6439, 0.9286, 0.9046], ["O", 0.5589, 0.8723, 0.8181], ["N", 0.8246, 0.6459, 0.628], ["O", 0.1829, 0.0645, 0.6777], ["Be", 0.8563, 0.202, 0.803], ["Al", 0.3813, 0.9262, 0.743], ["Al", 0.2492, 0.5416, 0.6437], ["Al", 0.7837, 0.2326, 0.9391], ["N", 0.4024, 0.562, 0.7211], ["N", 0.8785, 0.7627, 0.8317], ["N", 0.6487, 0.5999, 0.6723], ["O", 0.3634, 0.7059, 0.9613], ["O", 0.6862, 0.7822, 0.7233], ["N", 0.4885, 0.1405, 0.6796], ["Al", 0.5424, 0.0006, 0.8], ["O", 0.7706, 0.1595, 0.7275], ["Al", 0.6948, 0.1745, 0.879], ["Al", 0.3342, 0.3381, 0.638], ["O", 0.4102, 0.6056, 0.6602], ["Al", 0.2674, 0.2512, 0.8024], ["Al", 0.3526, 0.6494, 0.889], ["N", 0.0033, 0.0126, 0.9642], ["Al", 0.3838, 0.3681, 0.9465], ["O", 0.9946, 0.0267, 0.7238], ["N", 0.4152, 0.3121, 0.8312], ["O", 0.6156, 0.4937, 0.7274], ["Al", 0.0406, 0.9199, 0.8423], ["Al", 0.5253, 0.5566, 0.8913], ["Al", 0.0192, 0.0377, 0.685], ["O", 0.6097, 0.2649, 0.8682], ["O", 0.3219, 0.0794, 0.8755], ["O", 0.4153, 0.4227, 0.9133], ["O", 0.2137, 0.3529, 0.9593], ["O", 0.1027, 0.536, 0.8673], ["O", 0.8241, 0.1343, 0.9631], ["N", 0.8526, 0.8781, 0.7785], ["O", 0.7188, 0.5784, 0.781], ["O", 0.0058, 0.5199, 0.6258], ["O", 0.1478, 0.8124, 0.6247], ["Al", 0.9934, 0.6636, 0.6396], ["Al", 0.4907, 0.1065, 0.9373], ["O", 0.1294, 0.4725, 0.6699], ["O", 0.9956, 0.1862, 0.6806], ["Al", 0.7553, 0.7251, 0.8031], ["O", 0.9619, 0.3583, 0.9265], ["O", 0.8701, 0.6828, 0.9596], ["O", 0.0677, 0.9277, 0.9182], ["N", 0.8871, 0.7041, 0.7274], ["Al", 0.4975, 0.9036, 0.8482], ["N", 0.8708, 0.9206, 0.6648], ["Be", 0.5266, 0.6469, 0.638], ["Be", 0.9362, 0.6836, 0.851], ["O", 0.8178, 0.9699, 0.9159], ["O", 0.6545, 0.5439, 0.8757], ["N", 0.9545, 0.3807, 0.8092], ["O", 0.4667, 0.9852, 0.9648], ["O", 0.105, 0.181, 0.9165], ["O", 0.3415, 0.8314, 0.6715], ["O", 0.4978, 0.535, 0.9635], ["O", 0.0634, 0.6647, 0.9189], ["Al", 0.0195, 0.7672, 0.9392], ["O", 0.8633, 0.1551, 0.6289], ["O", 0.6871, 0.3981, 0.818], ["O", 0.4885, 0.1207, 0.747], ["O", 0.2178, 0.8694, 0.7289], ["O", 0.9624, 0.0105, 0.8655], ["O", 0.6668, 0.2766, 0.9578], ["Al", 0.1877, 0.7054, 0.8493], ["Al", 0.7207, 0.6538, 0.7074], ["Al", 0.9494, 0.4098, 0.8478], ["Al", 0.461, 0.1522, 0.6411], ["Al", 0.8635, 0.0886, 0.8525], ["O", 0.2187, 0.6619, 0.8164], ["O", 0.6696, 0.8354, 0.964], ["O", 0.3945, 0.8833, 0.778], ["N", 0.1047, 0.8083, 0.86], ["Al", 0.1257, 0.346, 0.927], ["N", 0.5272, 0.7307, 0.9101], ["Al", 0.1563, 0.0835, 0.9418], ["O", 0.6551, 0.0415, 0.6679], ["O", 0.4858, 0.8779, 0.7204], ["Al", 0.6504, 0.487, 0.642]]}, "definitions": "The barrier for holes is the channel's valence edge less the insulator's, and that for electrons is the insulator's conduction edge less the channel's. By our own rule, the glass's valence edge passes over one filled level for every 20 anions, which in oxides usually puts it 0.2 to 0.7 eV under the highest, and with nitrogen can put it further. Its conduction edge passes over up to as many empty levels that are spread over fewer than ten atoms.", "run_times": ["r²SCAN and HSE06 on the channel's crystal (4 atoms): 11 s on 16 vCPUs (Intel Xeon).", "melt, quench and vibrations of the glass with PET-MAD, 6 runs (131 atoms): 2,714 to 2,828 s each on 4 vCPUs (AMD EPYC).", "r²SCAN relaxation of the glass in the DFT code, 6 runs (131 atoms): 137 to 775 s each on 16 vCPUs (Intel Xeon).", "levels of the glass in the DFT code, once with HSE06 and twice with dielectric-dependent PBE0, 6 runs (131 atoms): 195 to 457 s each on 16 vCPUs (Intel Xeon).", "melt and quench of the insulator on the channel with PET-MAD, 10 runs (316 atoms): 913 to 2,798 s each on 16 vCPUs (AMD EPYC, Intel Xeon).", "r²SCAN relaxation of the stack in the DFT code, 10 runs (406 atoms): 286 to 985 s each on 16 vCPUs (Intel Xeon)."]}